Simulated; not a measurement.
{"material": "amorphous Ta₆₂Al₂₇Ba₁₁ oxide", "nominal_atomic_percent": {"Al": 8.81, "Ba": 3.59, "O": 67.37, "Ta": 20.23}, "how_its_cells_were_made": "The learned potential PET-MAD-S 1.6 cooled 6 melts of about 103 atoms (starting temperature 4000 to 4400 K) at 88 to 96 K/ps, with its pressure corrected to DFT's, to 45% of their starting temperature, and then to 300 K in a few ps. VASP, in r²SCAN+rVV10 without spin, then relaxed each glass's atoms and volume at 0 K. Springs kept the hot anions from pairing. So fast a quench leaves more disorder than a real glass has, and the composition may really crystallise or unmix.", "cell": "Number 6 of 6. One cell's values scatter about the glass's.", "atoms_in_the_cell": {"Al": 10, "Ba": 3, "O": 68, "Ta": 20}, "structure": {"method": "A learned potential's quench, last relaxed in r²SCAN+rVV10 by our DFT code.", "cubic_cell_side_angstrom": 11.26, "positions_angstrom": {"Al": [[4.8, 6.84, 3.9], [2.57, 2.73, 1.07], [10.66, 4.98, 6.16], [2.42, 4.75, 6.42], [8.85, 8.97, 0.15], [8.47, 2.14, 1.59], [7.0, 6.93, 8.77], [10.7, 3.08, 10.69], [9.55, 1.99, 5.54], [6.27, 2.06, 8.19]], "Ba": [[3.13, 10.56, 2.68], [3.05, 10.4, 7.45], [8.04, 5.46, 0.65]], "O": [[10.86, 6.32, 5.03], [1.93, 2.14, 2.68], [10.25, 5.67, 7.71], [10.04, 8.6, 3.25], [4.97, 8.25, 2.93], [0.57, 7.56, 9.34], [5.7, 10.81, 3.1], [6.86, 9.72, 5.69], [4.96, 2.33, 3.57], [7.38, 3.37, 7.83], [0.51, 8.63, 6.16], [9.92, 9.93, 1.16], [2.98, 4.12, 7.91], [10.13, 7.73, 0.1], [7.96, 1.39, 5.02], [6.96, 0.52, 7.79], [3.21, 3.89, 5.08], [0.28, 3.3, 8.95], [0.55, 10.21, 2.69], [10.07, 10.88, 5.02], [7.97, 10.0, 10.32], [8.5, 6.87, 9.58], [3.82, 1.3, 1.09], [9.5, 5.98, 2.57], [2.56, 1.48, 5.34], [4.85, 2.35, 7.22], [0.85, 4.01, 6.04], [2.88, 9.03, 5.02], [9.12, 8.32, 5.91], [3.66, 7.34, 0.41], [9.63, 1.14, 2.41], [0.93, 4.53, 3.38], [7.85, 3.39, 2.78], [2.18, 5.43, 9.99], [3.11, 6.38, 3.78], [1.14, 3.0, 0.05], [0.39, 10.79, 7.64], [5.09, 0.48, 5.43], [1.01, 6.55, 0.91], [8.07, 6.04, 5.25], [8.02, 10.34, 3.22], [5.79, 5.58, 3.19], [10.43, 4.96, 10.52], [10.53, 1.25, 10.07], [1.13, 7.6, 3.09], [2.29, 6.46, 6.3], [6.88, 5.97, 7.33], [7.43, 7.9, 3.85], [5.42, 9.82, 9.22], [3.18, 8.46, 9.47], [7.6, 8.24, 1.14], [1.47, 9.01, 0.42], [5.35, 9.58, 0.76], [6.91, 1.38, 1.17], [5.89, 7.06, 10.07], [6.15, 3.77, 5.24], [9.08, 9.99, 7.91], [10.03, 1.64, 7.16], [5.7, 3.76, 1.15], [3.61, 3.07, 10.7], [11.0, 2.07, 4.53], [7.0, 8.38, 7.78], [3.02, 4.4, 1.67], [9.2, 3.06, 0.35], [5.36, 7.23, 5.5], [9.28, 3.83, 5.78], [2.04, 1.54, 8.7], [5.88, 1.88, 9.85]], "Ta": [[7.11, 7.74, 5.87], [5.37, 2.06, 0.34], [0.13, 8.45, 1.52], [6.07, 3.77, 3.06], [1.69, 7.67, 5.01], [7.5, 4.43, 6.33], [1.4, 2.8, 4.33], [10.0, 10.71, 3.01], [9.38, 7.02, 4.01], [10.31, 9.77, 6.52], [1.96, 5.69, 2.4], [4.32, 2.28, 5.45], [6.51, 9.14, 2.4], [7.28, 10.16, 8.62], [2.23, 3.41, 9.45], [0.08, 1.31, 8.46], [2.08, 7.19, 10.53], [10.34, 6.4, 9.42], [6.76, 11.24, 4.65], [4.8, 8.5, 10.58]]}}, "density": {"method": "The volume that VASP's r²SCAN+rVV10 gave after the learned potential's quench.", "known_error": "It was 4% from the measured density (root mean square) in 45 oxide glasses and dense films.", "g_per_cm3": 6.27}, "thermal_conductivity": {"method": "Calculated by the harmonic theory of Allen and Feldman, in r²SCAN+rVV10 without spin, by our plane-wave PAW DFT code. That relaxed the cell's atoms again at its volume, to 0.003 eV/Å, and found its force constants by perturbation theory, at 500 eV and Γ. They were interpolated to 4×4×4 wavevectors, with the long-ranged forces of the Born charges. A mode's diffusivity sums its couplings to the others by the heat flux, and we gave that sum's delta function a Gaussian's standard deviation of 1.1 meV, which is four spacings of the lower half of the modes. The modes have Bose–Einstein statistics, and the structure is frozen at every temperature. Anharmonicity, the long free paths of sound waves, any electrons' heat and a film's interfaces are left out.", "known_error": "It usually reads low, and it failed its check on films. For about 55 bulk oxide glasses at room temperature, it gave a median 0.8 of the measured value, and 0.65 to 1.1 for eight in ten. About a quarter of those were measured as diffusivities, which we multiplied by our own heat capacities. For 19 oxide and nitride films the median was 0.8 too, but that range was 0.5 to 1.6, and it predicted the changes between one laboratory's films no better than assuming none. In–Zn and In–Ga–Zn oxides read 0.45 to 0.75, and no oxide of Hf or Zr could be checked. Other temperatures are nearly unchecked, and the cold values can be much lower still, as Si₃N₄'s was at 100 K.", "at_300_k_w_per_m_k": 0.615, "along_x_y_and_z_at_300_k_w_per_m_k": [0.63, 0.587, 0.627], "by_temperature_w_per_m_k": {"100 K": 0.315, "150 K": 0.428, "200 K": 0.509, "250 K": 0.569, "300 K": 0.615, "400 K": 0.675, "500 K": 0.711, "600 K": 0.733}}, "dielectric_response": {"method": "Perturbation theory in r²SCAN+rVV10 by our DFT code, on a shifted 2×2×2 mesh, with the ions' part from the harmonic modes at Γ. One soft mode can dominate that part in a cell.", "known_error": "These weren't themselves checked against measurements. In 356 oxide cells both constants were a median 2% above those of a method in VASP, whose static constant erred by about 25% against measured oxides. That one was 1.6 to 1.8 times too high for five of nine films with much La or Zr, and only 0.4 to 0.6 of the four highest measured constants, those of Nb₂O₅, SrTa₂O₆, LaLuO₃ and a bismuth borate.", "electronic_dielectric_constant": 3.54, "static_dielectric_constant": 15.4, "mean_born_charges_e": {"Al": 3.16, "Ba": 2.86, "O": -2.15, "Ta": 5.31}}, "run_times": ["r²SCAN+rVV10 relaxation, perturbation theory with a field and Allen–Feldman sums in our DFT code (101 atoms): 592 s on 16 vCPUs (AMD EPYC)."]}